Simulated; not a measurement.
{"formula": "LiGaI4", "space_group": "P2_1/c", "property": "relaxed structure and formation energy", "method": {"name": "r²SCAN+rVV10", "program": "our DFT code"}, "notes": ["A learned potential took the relaxation's first steps, and DFT finished it. No distortion of lower symmetry was looked for, except any that an order of spins or orbitals brings, so the crystal may be unstable against one.", "The values with spin–orbit coupling rest on a further run, with no atom moved. All the others leave it out. In our tests on six compounds, our DFT code and VASP differed by 0.01 eV per atom on average in the coupling's effect on the formation energy.", "The hull is built from a list of measured and predicted phases of these elements, in the same method. Most of those were relaxed by a learned potential and then loosely by DFT, which in a few left the potential's cell as it was.", "A label such as I1 counts that element's sites, in the structure's order.", "The formation energy is relative to bcc Li, α-Ga and solid I₂.", "The gap of a halide in r²SCAN+rVV10 is typically 25 to 35% too narrow, by our tests.", "With spin–orbit coupling a gap in r²SCAN+rVV10 is usually too narrow, so it needn't be nearer the real one than the gap without."], "caution": "Some of these results are doubtful; see the notes after them.", "values": {"formation_energy_eV_per_atom": -0.845, "energy_above_hull_meV_per_atom": 0, "cohesive_energy_eV_per_atom": 2.59, "band_gap_eV": 2.78, "gap_is_direct": false, "least_direct_gap_eV": 2.85, "density_g_per_cm3": 4.5, "volume_Å3_per_atom": 35.9, "magnetic_order": "none", "formation_energy_with_spin_orbit_eV_per_atom": -0.831, "band_gap_with_spin_orbit_eV": 2.48, "least_direct_gap_with_spin_orbit_eV": 2.59, "dimensions_of_bonding": 3, "is_polar": false, "nearest_neighbours_Å": {"Ga–I": 2.54, "Li–I": 2.86}, "neighbours": {"Li": "6 I at 2.86 to 3.10 Å [LiI₆ octahedron, angles 83 to 99°]", "Ga": "4 I (1 at 2.54, 1 at 2.55 and 2 at 2.59 Å) [GaI₄ tetrahedron, angles 104 to 114°]", "I1": "1 Ga at 2.59 Å and 2 Li at 3.09 and 3.10 Å", "I2": "1 Ga at 2.59 Å and 2 Li at 3.03 and 3.05 Å", "I3": "1 Ga at 2.55 Å and 1 Li at 2.86 Å", "I4": "1 Ga at 2.54 Å and 1 Li at 2.93 Å"}, "shortest_distances_of_other_pairs_Å": {"Li–Ga": 3.62}, "lowest_mixture_of_other_formulas": [{"formula": "GaI3", "space_group": "P2_1/c", "share_of_atoms": 0.667, "formation_energy_eV_per_atom": -0.543, "structure_is_from": "the Materials Project"}, {"formula": "LiI", "space_group": "Fm-3m", "share_of_atoms": 0.333, "formation_energy_eV_per_atom": -1.365, "structure_is_from": "the Materials Project"}], "energy_above_that_mixture_meV_per_atom": -28}, "structure": {"cell": {"a": 8.031, "b": 7.328, "c": 14.659, "beta": 92.67}, "sites": [["Li", "4e", 0.1465, 0.0071, 0.3776], ["Ga", "4e", 0.2974, 0.1743, 0.5986], ["I", "4e", 0.0623, 0.1727, 0.1866], ["I", "4e", 0.1892, 0.6537, 0.0674], ["I", "4e", 0.3129, 0.1704, 0.9436], ["I", "4e", 0.4313, 0.6859, 0.8053]], "relaxed_in": "r²SCAN+rVV10", "before_relaxation": {"source": "a calculated one from the Materials Project", "space_group": "P2_1/c", "cell": {"a": 8.115, "b": 7.563, "c": 14.938, "beta": 92.73}, "sites": [["Li", "4e", 0.1496, 0.0061, 0.3812], ["Ga", "4e", 0.2944, 0.1727, 0.5997], ["I", "4e", 0.0629, 0.18, 0.1869], ["I", "4e", 0.189, 0.6463, 0.0682], ["I", "4e", 0.3092, 0.1788, 0.9466], ["I", "4e", 0.4339, 0.6834, 0.8079]]}}, "notes_on_the_results": {"notes": ["Through its 6 I, Li shares edges with 1 Li and 2 Ga, and corners with 2 Li (Li–I–Li 133°) and 2 Ga. Through its 4 I, Ga shares edges with 2 Li, and corners with 2 Li.", "Another structure of this formula, one from OQMD in space group I-4, lies 9 meV per atom above the crystal.", "No moments survive from a start with parallel spins.", "The band gap is indirect, from Γ to a point near k = (0, 0.33, 0). At their nearest, the two edges' k-points lie 0.29 Å⁻¹ apart. The least direct gap lies at a point near k = (0, 0.24, 0). Here k is in the reciprocal axes of the conventional cell.", "Its band edges weren't searched for again with spin–orbit coupling, so its gap with that may be too wide."], "on_the_method": {"known_error": "On compounds with a large volume per atom in our tests, it missed measured formation enthalpies by 0.06 eV per atom and volumes by 1.7% on average. Its competing phases and elements may have used any of our builds. Put on one zero, their energies agreed within 0.13 meV per atom in nine of ten, but about one magnetic run in fifty ended in another state."}}, "run_times": {"relaxation_and_ground_state": ["Our DFT code, r²SCAN+rVV10 single point (24 atoms, 12 k-points, spin-polarised): 20 s on 16 vCPUs (Intel Xeon).", "Our DFT code, r²SCAN+rVV10 single point (24 atoms, 8 k-points): 17 s on 4 vCPUs (Intel Xeon).", "Our DFT code, r²SCAN+rVV10 relaxation, 2 runs (24 atoms): 20 s (12 k-points, 7 steps) and 20 s (48 k-points, 2 steps) on 16 vCPUs (AMD EPYC).", "Our DFT code, r²SCAN+rVV10 single point with band energies, 3 runs (24 atoms, 12 k-points): from 18 s (bands at 19 k-points) to 31 s (bands at 44 k-points) on 16 vCPUs (AMD EPYC), summing to 68 s.", "Our DFT code, r²SCAN+rVV10+SOC single point with band energies (24 atoms, 8 k-points, bands at 16 k-points): 42 s on 16 vCPUs (AMD EPYC).", "Together these used 46 vCPU-minutes."]}}